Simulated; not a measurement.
{"formula": "CsNO2", "space_group": "P3_121", "property": "point defect", "of": {"defect": "Na on Cs's site"}, "method": {"name": "HSE06 supercell at one k-point, with the atoms held where r²SCAN left them after a search in PBEsol, and corrected for its size", "program": "VASP 6.6.1, with our DFT code for the band gap and the permittivities, and pydefect 0.10.1 for the correction", "known_error": "This sort of defect wasn't checked systematically, but donors' levels deeper than 0.1 eV were 0.3 eV from measured ones on average, and anion vacancies' 0.5 eV; it binds localised holes less deeply than our study in r²SCAN, by up to 2 eV in the widest gaps."}, "notes": ["Charges from +2 to −2 were calculated, in a supercell of 48 atoms whose images lie 9.9 Å apart. There, at one mean-value k-point, away from Γ, VASP relaxed 18 defect structures with PBEsol, and then, with r²SCAN, the best at each charge that the defect held. A relaxation stops, often at its first step in the second functional, once it is predicted to gain under 4 meV more in the first or 8 meV in the second, and that gain is counted. One that runs out of steps may have up to 50 meV left. The size correction (after Kumagai and Oba) uses a static permittivity of 6.1 to 6.8 by axis.", "An electron that might trap itself beside it wasn't sought.", "The remaining notes are on the crystal's structure and ground state.", "The gap in r²SCAN is typically 20 to 30% too narrow, by our tests."], "caution": "Some of these results are doubtful; see the notes after them.", "values": {"stable_charges": null, "transition_levels": null}, "structure": {"cell": {"a": 5.934, "c": 7.889}, "sites": [["Cs", "3a", 0.303, 0, "1/3"], ["N", "3b", 0.3166, 0, "5/6"], ["O", "6c", 0.1087, 0.4847, 0.0524]], "relaxed_in": "r²SCAN", "starting_structure": "a calculated one from the Materials Project"}, "ground_state": {"method": "r²SCAN", "program": "our DFT code", "energy_above_hull_meV_per_atom": 0, "magnetic_order": "none"}, "notes_on_the_results": {"notes": ["VASP then ran HSE06 on four of the defect's structures and on the perfect cell, with the atoms held. Those are the states that were stable in r²SCAN or might become so, and the hybrid hasn't tested any other charge. The valence-band top is the perfect cell's highest level, moved by r²SCAN's step from its k-point to the true top, and the gap of 4.3 eV is HSE06's by our DFT code.", "Its levels in HSE06 aren't settled, since not every run finished soundly.", "Counting from the valence-band top, the study from r²SCAN's energies, in the same gap, has (+1/0) at 1.56 eV. That study's energy at a charge of +1 isn't plain r²SCAN's, whose self-interaction tends to spread a carrier. The trapped hole's energy is taken from its orbital, as calculated in the same structure without that carrier.", "These further numbers aren't settled. By HSE06's own states, at +1 and 0, (+1/0) lies 0.20 eV above the valence-band top."]}, "run_times": {"this_property": ["Our DFT code, r²SCAN single point (12 atoms, 36 k-points): 9 s on 4 vCPUs (Intel Xeon).", "Our DFT code, HSE06 single point with band energies (12 atoms, 36 k-points, bands at 3 k-points): 27 s on 16 vCPUs (AMD EPYC).", "Our DFT code, r²SCAN single point with band energies (12 atoms, 100 k-points, bands at 4 k-points): 20 s on 4 vCPUs (Intel Xeon).", "Our DFT code, r²SCAN DFPT Γ-point phonons, permittivity and Born charges with their ground state (12 atoms, 100 k-points, further k-points of its own for the field's response): 17 s on 16 vCPUs (AMD EPYC).", "pydefect, finite-size charge corrections, 34 runs: 1 to 4 s each on 4 vCPUs, summing to 80 s.", "Its runs, timed or not, include those on the perfect crystal, and the semilocal search for the defect's structures."]}}